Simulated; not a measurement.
{"material": "amorphous Nb₀.₇Pr₀.₃O₁.₆N₀.₄ on GaN", "family": "amorphous insulators on GaN and silicon carbide", "design": {"channel": "GaN", "host": "Nb", "guest": "Pr", "share": 0.3, "nitrogen": 0.2}, "what": "one periodic stack of amorphous Nb₀.₇Pr₀.₃O₁.₆N₀.₄ and GaN(0001), with two interfaces", "formula": "Ga120Nb25Pr11H18N136O64", "method": "Quenched from the melt with the learned potential PET-MAD, and partly relaxed in r²SCAN (our DFT code) with the channel's inner planes held. The barriers use this stack's line-up, HSE06 edges for the channel, and dielectric-dependent PBE0 edges for the vibrating glass. The channel is two mirrored halves, whose backs are capped with hydrogen and face each other across a gap.", "check_against_measurements": {"summary": "Barriers for holes were compared with 18 photoemission values from three groups, mostly of simple oxides on GaN. A change of insulator within one group's values was 0.63 eV off, against 1.03 eV for predicting no change, but among the metal oxides alone it was hardly better than predicting no change. Barriers for electrons failed the same check (1.6 eV off, no better than no change), and oxynitrides, the interface's own dipole and the other properties are unchecked.", "properties": {"barrier for holes": {"bar": "missed, with an error in a change of 0.63 eV, where 0.5 was allowed and predicting no change gives 1.03", "least_change_taken_as_resolved": "0.65 eV"}}, "failed": {"barrier for electrons": "an error in a change of 1.63 eV, against a bar of 0.50 and 1.60 for predicting no change"}}, "known_limit": "Against 12 measured cases on GaN and SiC, ten of this method's conduction edges were within about 0.8 eV, as often high as low. MgO's was about 3 eV too low, and that of an oxide of Al and Ti 1.5 eV too high. So a change in the barrier for electrons between insulators was no better than predicting none. Where our DFT code holds a lanthanide's 4f shell in the core, it uses pslibrary's PAW files with an added f projector. That projector was set by agreement with VASP, so a repeat in VASP isn't wholly independent.", "caveats": ["The learned potential treated Pr as La. DFT has Pr with its 4f shell in the core, so the edges leave out any 4f levels.", "By our own rule, a cell is partly crystallised if its cations' strongest Bragg peak is over half a perfect crystal's. Glassy ones have 0.15 to 0.4 of it, and some lie between.", "The hybrid's gaps of these glasses can miss those of real films by about 2 eV either way. Silica's is 9.9 eV against a measured 8.9 (Afanas'ev and Stesmans, 2000), and MgO's barriers on GaN are 2.3 eV for holes and 0.1 for electrons, against a measured 1.2 and 2.8 (Supardan and colleagues, 2019)."], "quench_ps": 13.8, "partly_crystallised": false, "strongest_bragg_peak_of_the_cations": 0.218, "barriers_ev": {"electrons": 0.292, "holes": 0.439}, "r2scan_gap_at_one_k_point_ev": 1.678, "largest_force_left_ev_angstrom": 0.408, "structure_from_learned_potential": {"lattice_angstrom": [[9.567, 5.524, 0.0], [-9.567, 5.524, 0.0], [0.0, 0.0, 50.289]], "sites_fractional": [["Ga", 0.0104, 0.5219, 0.5576], ["Ga", 0.154, 0.8188, 0.5577], ["Ga", 0.9976, 0.0025, 0.5588], ["Ga", 0.1702, 0.3425, 0.5585], ["Ga", 0.3353, 0.6688, 0.556], ["Ga", 0.3293, 0.1677, 0.5607], ["Ga", 0.4991, 0.5009, 0.5572], ["Ga", 0.6646, 0.8374, 0.5569], ["Ga", 0.4965, 0.0014, 0.5576], ["Ga", 0.669, 0.3344, 0.5592], ["Ga", 0.8301, 0.6712, 0.5589], ["Ga", 0.8271, 0.1683, 0.5576], ["N", 0.1751, 0.6702, 0.5418], ["N", 0.3239, 0.9962, 0.5476], ["N", 0.166, 0.1713, 0.5465], ["N", 0.3345, 0.5028, 0.5441], ["N", 0.4989, 0.8375, 0.5449], ["N", 0.4994, 0.3315, 0.5468], ["N", 0.6633, 0.668, 0.5447], ["N", 0.8323, 0.0049, 0.5446], ["N", 0.6618, 0.1674, 0.5446], ["N", 0.8339, 0.5046, 0.5461], ["N", 0.9979, 0.8356, 0.5452], ["N", 0.9984, 0.3417, 0.5473], ["Ga", 0.1677, 0.6669, 0.5045], ["Ga", 0.3315, 0.9994, 0.5073], ["Ga", 0.1667, 0.1671, 0.5071], ["Ga", 0.3333, 0.5002, 0.5058], ["Ga", 0.5, 0.834, 0.506], ["Ga", 0.4999, 0.3325, 0.5071], ["Ga", 0.6665, 0.6667, 0.5062], ["Ga", 0.8335, 0.0006, 0.5062], ["Ga", 0.6662, 0.1669, 0.5061], ["Ga", 0.8332, 0.5006, 0.5068], ["Ga", 0.9995, 0.8336, 0.5065], ["Ga", 0.0, 0.3347, 0.5071], ["N", 0.0, 0.5, 0.4936], ["N", 0.1667, 0.8333, 0.4936], ["N", 0.0, 0.0, 0.4936], ["N", 0.1667, 0.3333, 0.4936], ["N", 0.3333, 0.6667, 0.4936], ["N", 0.3333, 0.1667, 0.4936], ["N", 0.5, 0.5, 0.4936], ["N", 0.6667, 0.8333, 0.4936], ["N", 0.5, 0.0, 0.4936], ["N", 0.6667, 0.3333, 0.4936], ["N", 0.8333, 0.6667, 0.4936], ["N", 0.8333, 0.1667, 0.4936], ["Ga", 0.0, 0.5, 0.4546], ["Ga", 0.1667, 0.8333, 0.4546], ["Ga", 0.0, 0.0, 0.4546], ["Ga", 0.1667, 0.3333, 0.4546], ["Ga", 0.3333, 0.6667, 0.4546], ["Ga", 0.3333, 0.1667, 0.4546], ["Ga", 0.5, 0.5, 0.4546], ["Ga", 0.6667, 0.8333, 0.4546], ["Ga", 0.5, 0.0, 0.4546], ["Ga", 0.6667, 0.3333, 0.4546], ["Ga", 0.8333, 0.6667, 0.4546], ["Ga", 0.8333, 0.1667, 0.4546], ["N", 0.1667, 0.6667, 0.4419], ["N", 0.3333, 1.0, 0.4419], ["N", 0.1667, 0.1667, 0.4419], ["N", 0.3333, 0.5, 0.4419], ["N", 0.5, 0.8333, 0.4419], ["N", 0.5, 0.3333, 0.4419], ["N", 0.6667, 0.6667, 0.4419], ["N", 0.8333, 1.0, 0.4419], ["N", 0.6667, 0.1667, 0.4419], ["N", 0.8333, 0.5, 0.4419], ["N", 0.0, 0.8333, 0.4419], ["N", 1.0, 0.3333, 0.4419], ["Ga", 0.1667, 0.6667, 0.403], ["Ga", 0.3333, 1.0, 0.403], ["Ga", 0.1667, 0.1667, 0.403], ["Ga", 0.3333, 0.5, 0.403], ["Ga", 0.5, 0.8333, 0.403], ["Ga", 0.5, 0.3333, 0.403], ["Ga", 0.6667, 0.6667, 0.403], ["Ga", 0.8333, 1.0, 0.403], ["Ga", 0.6667, 0.1667, 0.403], ["Ga", 0.8333, 0.5, 0.403], ["Ga", 0.0, 0.8333, 0.403], ["Ga", 1.0, 0.3333, 0.403], ["N", 0.0, 0.5, 0.3903], ["N", 0.1667, 0.8333, 0.3903], ["N", 0.0, 0.0, 0.3903], ["N", 0.1667, 0.3333, 0.3903], ["N", 0.3333, 0.6667, 0.3903], ["N", 0.3333, 0.1667, 0.3903], ["N", 0.5, 0.5, 0.3903], ["N", 0.6667, 0.8333, 0.3903], ["N", 0.5, 0.0, 0.3903], ["N", 0.6667, 0.3333, 0.3903], ["N", 0.8333, 0.6667, 0.3903], ["N", 0.8333, 0.1667, 0.3903], ["Ga", 0.0, 0.5, 0.3514], ["Ga", 0.1667, 0.8333, 0.3514], ["Ga", 0.0, 0.0, 0.3514], ["Ga", 0.1667, 0.3333, 0.3514], ["Ga", 0.3333, 0.6667, 0.3514], ["Ga", 0.3333, 0.1667, 0.3514], ["Ga", 0.5, 0.5, 0.3514], ["Ga", 0.6667, 0.8333, 0.3514], ["Ga", 0.5, 0.0, 0.3514], ["Ga", 0.6667, 0.3333, 0.3514], ["Ga", 0.8333, 0.6667, 0.3514], ["Ga", 0.8333, 0.1667, 0.3514], ["N", 0.1667, 0.6667, 0.3386], ["N", 0.3333, 1.0, 0.3386], ["N", 0.1667, 0.1667, 0.3386], ["N", 0.3333, 0.5, 0.3386], ["N", 0.5, 0.8333, 0.3386], ["N", 0.5, 0.3333, 0.3386], ["N", 0.6667, 0.6667, 0.3386], ["N", 0.8333, 1.0, 0.3386], ["N", 0.6667, 0.1667, 0.3386], ["N", 0.8333, 0.5, 0.3386], ["N", 0.0, 0.8333, 0.3386], ["N", 1.0, 0.3333, 0.3386], ["H", 0.3333, 1.0, 0.3183], ["H", 0.1667, 0.1667, 0.3183], ["H", 0.3333, 0.5, 0.3183], ["H", 0.5, 0.8333, 0.3183], ["H", 0.6667, 0.6667, 0.3183], ["H", 0.6667, 0.1667, 0.3183], ["H", 0.8333, 0.5, 0.3183], ["H", 0.0, 0.8333, 0.3183], ["H", 1.0, 0.3333, 0.3183], ["Ga", 0.9985, 0.4979, 0.0059], ["Ga", 0.1662, 0.8388, 1.0], ["Ga", 0.0032, 0.9993, 0.0015], ["Ga", 0.1674, 0.3311, 0.9989], ["Ga", 0.3215, 0.6598, 0.9975], ["Ga", 0.3378, 0.1717, 0.0006], ["Ga", 0.5042, 0.508, 0.9979], ["Ga", 0.6685, 0.8507, 0.0027], ["Ga", 0.4885, 0.9922, 0.9981], ["Ga", 0.6675, 0.3266, 0.9988], ["Ga", 0.8342, 0.6671, 0.9988], ["Ga", 0.8168, 0.1423, 0.0015], ["N", 0.1626, 0.6683, 0.0133], ["N", 0.3314, 0.0023, 0.0136], ["N", 0.1689, 0.1685, 0.0127], ["N", 0.3313, 0.4988, 0.0115], ["N", 0.4884, 0.8258, 0.0119], ["N", 0.5063, 0.3401, 0.0119], ["N", 0.6703, 0.6771, 0.0115], ["N", 0.8426, 0.9999, 0.0166], ["N", 0.6592, 0.1574, 0.0128], ["N", 0.8306, 0.4981, 0.0124], ["N", 0.9978, 0.8311, 0.0131], ["N", 0.9919, 0.3238, 0.0103], ["Ga", 0.1683, 0.669, 0.0522], ["Ga", 0.3336, 0.0006, 0.0517], ["Ga", 0.1673, 0.1668, 0.0516], ["Ga", 0.334, 0.5004, 0.0507], ["Ga", 0.4975, 0.8324, 0.0512], ["Ga", 0.5009, 0.3346, 0.051], ["Ga", 0.6673, 0.668, 0.051], ["Ga", 0.8348, 0.9997, 0.0538], ["Ga", 0.6648, 0.1653, 0.0515], ["Ga", 0.8312, 0.4999, 0.052], ["Ga", 0.9997, 0.8329, 0.0516], ["Ga", 0.9993, 0.3303, 0.0518], ["N", 0.0, 0.5, 0.0644], ["N", 0.1667, 0.8333, 0.0644], ["N", 0.0, 0.0, 0.0644], ["N", 0.1667, 0.3333, 0.0644], ["N", 0.3333, 0.6667, 0.0644], ["N", 0.3333, 0.1667, 0.0644], ["N", 0.5, 0.5, 0.0644], ["N", 0.6667, 0.8333, 0.0644], ["N", 0.5, 0.0, 0.0644], ["N", 0.6667, 0.3333, 0.0644], ["N", 0.8333, 0.6667, 0.0644], ["N", 0.8333, 0.1667, 0.0644], ["Ga", 0.0, 0.5, 0.1033], ["Ga", 0.1667, 0.8333, 0.1033], ["Ga", 0.0, 0.0, 0.1033], ["Ga", 0.1667, 0.3333, 0.1033], ["Ga", 0.3333, 0.6667, 0.1033], ["Ga", 0.3333, 0.1667, 0.1033], ["Ga", 0.5, 0.5, 0.1033], ["Ga", 0.6667, 0.8333, 0.1033], ["Ga", 0.5, 0.0, 0.1033], ["Ga", 0.6667, 0.3333, 0.1033], ["Ga", 0.8333, 0.6667, 0.1033], ["Ga", 0.8333, 0.1667, 0.1033], ["N", 0.1667, 0.6667, 0.116], ["N", 0.3333, 1.0, 0.116], ["N", 0.1667, 0.1667, 0.116], ["N", 0.3333, 0.5, 0.116], ["N", 0.5, 0.8333, 0.116], ["N", 0.5, 0.3333, 0.116], ["N", 0.6667, 0.6667, 0.116], ["N", 0.8333, 1.0, 0.116], ["N", 0.6667, 0.1667, 0.116], ["N", 0.8333, 0.5, 0.116], ["N", 0.0, 0.8333, 0.116], ["N", 1.0, 0.3333, 0.116], ["Ga", 0.1667, 0.6667, 0.1549], ["Ga", 0.3333, 1.0, 0.1549], ["Ga", 0.1667, 0.1667, 0.1549], ["Ga", 0.3333, 0.5, 0.1549], ["Ga", 0.5, 0.8333, 0.1549], ["Ga", 0.5, 0.3333, 0.1549], ["Ga", 0.6667, 0.6667, 0.1549], ["Ga", 0.8333, 1.0, 0.1549], ["Ga", 0.6667, 0.1667, 0.1549], ["Ga", 0.8333, 0.5, 0.1549], ["Ga", 0.0, 0.8333, 0.1549], ["Ga", 1.0, 0.3333, 0.1549], ["N", 0.0, 0.5, 0.1677], ["N", 0.1667, 0.8333, 0.1677], ["N", 0.0, 0.0, 0.1677], ["N", 0.1667, 0.3333, 0.1677], ["N", 0.3333, 0.6667, 0.1677], ["N", 0.3333, 0.1667, 0.1677], ["N", 0.5, 0.5, 0.1677], ["N", 0.6667, 0.8333, 0.1677], ["N", 0.5, 0.0, 0.1677], ["N", 0.6667, 0.3333, 0.1677], ["N", 0.8333, 0.6667, 0.1677], ["N", 0.8333, 0.1667, 0.1677], ["Ga", 0.0, 0.5, 0.2066], ["Ga", 0.1667, 0.8333, 0.2066], ["Ga", 0.0, 0.0, 0.2066], ["Ga", 0.1667, 0.3333, 0.2066], ["Ga", 0.3333, 0.6667, 0.2066], ["Ga", 0.3333, 0.1667, 0.2066], ["Ga", 0.5, 0.5, 0.2066], ["Ga", 0.6667, 0.8333, 0.2066], ["Ga", 0.5, 0.0, 0.2066], ["Ga", 0.6667, 0.3333, 0.2066], ["Ga", 0.8333, 0.6667, 0.2066], ["Ga", 0.8333, 0.1667, 0.2066], ["N", 0.1667, 0.6667, 0.2193], ["N", 0.3333, 1.0, 0.2193], ["N", 0.1667, 0.1667, 0.2193], ["N", 0.3333, 0.5, 0.2193], ["N", 0.5, 0.8333, 0.2193], ["N", 0.5, 0.3333, 0.2193], ["N", 0.6667, 0.6667, 0.2193], ["N", 0.8333, 1.0, 0.2193], ["N", 0.6667, 0.1667, 0.2193], ["N", 0.8333, 0.5, 0.2193], ["N", 0.0, 0.8333, 0.2193], ["N", 1.0, 0.3333, 0.2193], ["H", 0.3333, 1.0, 0.2396], ["H", 0.1667, 0.1667, 0.2396], ["H", 0.3333, 0.5, 0.2396], ["H", 0.5, 0.8333, 0.2396], ["H", 0.6667, 0.6667, 0.2396], ["H", 0.6667, 0.1667, 0.2396], ["H", 0.8333, 0.5, 0.2396], ["H", 0.0, 0.8333, 0.2396], ["H", 1.0, 0.3333, 0.2396], ["N", 0.9654, 0.9938, 0.5957], ["O", 0.8509, 0.028, 0.9216], ["Nb", 0.8094, 0.8351, 0.6101], ["O", 0.9789, 0.3041, 0.9295], ["Pr", 0.7658, 0.8053, 0.9422], ["O", 0.3779, 0.6245, 0.6889], ["N", 0.2582, 0.5562, 0.7396], ["Nb", 0.8962, 0.2947, 0.6772], ["O", 0.3277, 0.08, 0.6789], ["O", 0.8343, 0.9679, 0.7039], ["Pr", 0.0327, 0.7057, 0.9319], ["O", 0.8482, 0.9386, 0.7628], ["O", 0.8011, 0.8967, 0.8217], ["O", 0.1807, 0.373, 0.595], ["Nb", 0.0849, 0.982, 0.8903], ["O", 0.2389, 0.7817, 0.6913], ["O", 0.4396, 0.0187, 0.722], ["N", 0.9896, 0.1923, 0.6706], ["O", 0.6448, 0.2775, 0.6932], ["Nb", 0.5659, 0.3635, 0.6718], ["Nb", 0.234, 0.9525, 0.7044], ["O", 0.5416, 0.7361, 0.866], ["N", 0.6706, 0.0453, 0.7474], ["N", 0.1499, 0.1452, 0.9134], ["Nb", 0.6214, 0.1687, 0.727], ["O", 0.4881, 0.1571, 0.9209], ["Nb", 0.0739, 0.4293, 0.7315], ["O", 0.9347, 0.821, 0.908], ["O", 0.6947, 0.3261, 0.5956], ["Nb", 0.3681, 0.5447, 0.6164], ["O", 0.8143, 0.4573, 0.9112], ["O", 0.5734, 0.8299, 0.9187], ["O", 0.3817, 0.3176, 0.653], ["N", 0.2121, 0.0779, 0.7323], ["Nb", 0.4197, 0.5419, 0.7205], ["O", 0.0927, 0.5429, 0.9119], ["Nb", 0.9074, 0.374, 0.8983], ["O", 0.9893, 0.0082, 0.9645], ["O", 0.3302, 0.6691, 0.5944], ["Pr", 0.7389, 0.9745, 0.8668], ["N", 0.5285, 0.2062, 0.6398], ["O", 0.5509, 0.7105, 0.7323], ["N", 0.0477, 0.4631, 0.6917], ["Nb", 0.1977, 0.959, 0.7677], ["O", 0.5347, 0.5365, 0.9624], ["Nb", 0.3336, 0.0324, 0.9429], ["O", 0.1382, 0.1121, 0.6506], ["O", 0.8033, 0.1597, 0.5947], ["Pr", 0.0563, 0.0404, 0.8236], ["O", 0.632, 0.615, 0.9092], ["Pr", 0.6599, 0.0981, 0.9377], ["O", 0.0508, 0.8959, 0.6902], ["Nb", 0.1859, 0.479, 0.9367], ["O", 0.5032, 0.0142, 0.595], ["O", 0.5495, 0.7947, 0.7873], ["O", 0.4605, 0.4909, 0.5933], ["Pr", 0.0007, 0.204, 0.6181], ["O", 0.3466, 0.1842, 0.9637], ["O", 0.252, 0.9289, 0.6278], ["Nb", 0.0252, 0.145, 0.9374], ["O", 0.518, 0.4617, 0.6973], ["O", 0.7172, 0.9878, 0.9734], ["Nb", 0.8409, 0.0611, 0.7371], ["O", 0.8466, 0.6669, 0.9621], ["O", 0.9629, 0.409, 0.8618], ["O", 0.3882, 0.3967, 0.7477], ["N", 0.8296, 0.8761, 0.6503], ["O", 0.9661, 0.4865, 0.7486], ["Nb", 0.3358, 0.128, 0.6335], ["O", 0.86, 0.4012, 0.8049], ["Nb", 0.9024, 0.3011, 0.8291], ["O", 0.0252, 0.2463, 0.8188], ["O", 0.7153, 0.5039, 0.6567], ["O", 0.3307, 0.5142, 0.9118], ["O", 0.3535, 0.9663, 0.781], ["O", 0.6296, 0.2938, 0.7511], ["O", 0.2029, 0.1522, 0.7814], ["O", 0.1574, 0.3182, 0.9614], ["Nb", 0.2122, 0.2323, 0.748], ["O", 0.7678, 0.1885, 0.894], ["Nb", 0.505, 0.6674, 0.8996], ["O", 0.3575, 0.7378, 0.6435], ["Nb", 0.2185, 0.75, 0.617], ["N", 0.2198, 0.4438, 0.6472], ["O", 0.8154, 0.2112, 0.7112], ["Nb", 0.2126, 0.3051, 0.669], ["N", 0.0899, 0.6309, 0.6427], ["Pr", 0.4158, 0.8257, 0.7538], ["O", 0.3223, 0.1679, 0.5983], ["O", 0.1623, 0.8673, 0.9643], ["Nb", 0.2101, 0.6272, 0.6713], ["Nb", 0.9607, 0.9875, 0.6745], ["O", 0.2077, 0.9211, 0.9126], ["O", 0.7465, 0.1394, 0.8376], ["Nb", 0.7207, 0.8113, 0.7895], ["Pr", 0.8575, 0.524, 0.6198], ["O", 0.18, 0.8293, 0.7411], ["O", 0.9567, 0.0192, 0.8685], ["N", 0.8122, 0.6797, 0.5961], ["N", 0.0803, 0.6781, 0.5887], ["O", 0.7154, 0.6437, 0.7861], ["O", 0.054, 0.8738, 0.7918], ["N", 0.2363, 0.6068, 0.9628], ["O", 0.6564, 0.8347, 0.5936], ["N", 0.4461, 0.9788, 0.9613], ["Pr", 0.579, 0.8132, 0.665], ["Pr", 0.7941, 0.4934, 0.7728], ["O", 0.5233, 0.6318, 0.6381], ["O", 0.6553, 0.0322, 0.6443], ["O", 0.8447, 0.3119, 0.6423], ["O", 0.6904, 0.3091, 0.9632], ["Pr", 0.5816, 0.3969, 0.936], ["Nb", 0.6411, 0.1409, 0.6175], ["O", 0.17, 0.9934, 0.8582], ["O", 0.2284, 0.3391, 0.7056], ["N", 0.0266, 0.2328, 0.7451]]}, "structure_after_r2scan": {"lattice_angstrom": [[9.567, 5.524, 0.0], [-9.567, 5.524, 0.0], [0.0, 0.0, 50.289]], "sites_fractional": [["Ga", 0.0102, 0.519, 0.5579], ["Ga", 0.1546, 0.817, 0.558], ["Ga", 0.998, 0.0004, 0.5594], ["Ga", 0.1699, 0.3412, 0.5578], ["Ga", 0.3357, 0.6673, 0.5557], ["Ga", 0.3305, 0.1666, 0.5603], ["Ga", 0.4989, 0.4994, 0.5568], ["Ga", 0.6659, 0.836, 0.557], ["Ga", 0.4987, 0.0007, 0.5578], ["Ga", 0.6714, 0.3332, 0.5597], ["Ga", 0.8296, 0.6691, 0.5596], ["Ga", 0.8287, 0.1666, 0.5579], ["N", 0.1749, 0.6689, 0.5419], ["N", 0.3254, 0.9949, 0.5477], ["N", 0.1666, 0.1693, 0.5464], ["N", 0.335, 0.5021, 0.5436], ["N", 0.5001, 0.8365, 0.5448], ["N", 0.5011, 0.3305, 0.5468], ["N", 0.6642, 0.6669, 0.5448], ["N", 0.8336, 0.0033, 0.5447], ["N", 0.6636, 0.1664, 0.5447], ["N", 0.8348, 0.5041, 0.5462], ["N", 0.9982, 0.8334, 0.5456], ["N", 0.9979, 0.3399, 0.5468], ["Ga", 0.1675, 0.6668, 0.5046], ["Ga", 0.3317, 0.999, 0.5074], ["Ga", 0.1665, 0.1667, 0.5072], ["Ga", 0.3334, 0.5002, 0.5056], ["Ga", 0.5004, 0.834, 0.5061], ["Ga", 0.5003, 0.3324, 0.5072], ["Ga", 0.6668, 0.6668, 0.5064], ["Ga", 0.8338, 0.0007, 0.5064], ["Ga", 0.6666, 0.167, 0.5063], ["Ga", 0.8333, 0.5008, 0.507], ["Ga", 0.9994, 0.8334, 0.5068], ["Ga", 0.9996, 0.3345, 0.5071], ["N", 0.0, 0.5, 0.4936], ["N", 0.1667, 0.8333, 0.4936], ["N", 0.0, 0.0, 0.4936], ["N", 0.1667, 0.3333, 0.4936], ["N", 0.3333, 0.6667, 0.4936], ["N", 0.3333, 0.1667, 0.4936], ["N", 0.5, 0.5, 0.4936], ["N", 0.6667, 0.8333, 0.4936], ["N", 0.5, 0.0, 0.4936], ["N", 0.6667, 0.3333, 0.4936], ["N", 0.8333, 0.6667, 0.4936], ["N", 0.8333, 0.1667, 0.4936], ["Ga", 0.0, 0.5, 0.4546], ["Ga", 0.1667, 0.8333, 0.4546], ["Ga", 0.0, 0.0, 0.4546], ["Ga", 0.1667, 0.3333, 0.4546], ["Ga", 0.3333, 0.6667, 0.4546], ["Ga", 0.3333, 0.1667, 0.4546], ["Ga", 0.5, 0.5, 0.4546], ["Ga", 0.6667, 0.8333, 0.4546], ["Ga", 0.5, 0.0, 0.4546], ["Ga", 0.6667, 0.3333, 0.4546], ["Ga", 0.8333, 0.6667, 0.4546], ["Ga", 0.8333, 0.1667, 0.4546], ["N", 0.1667, 0.6667, 0.4419], ["N", 0.3333, 1.0, 0.4419], ["N", 0.1667, 0.1667, 0.4419], ["N", 0.3333, 0.5, 0.4419], ["N", 0.5, 0.8333, 0.4419], ["N", 0.5, 0.3333, 0.4419], ["N", 0.6667, 0.6667, 0.4419], ["N", 0.8333, 1.0, 0.4419], ["N", 0.6667, 0.1667, 0.4419], ["N", 0.8333, 0.5, 0.4419], ["N", 0.0, 0.8333, 0.4419], ["N", 1.0, 0.3333, 0.4419], ["Ga", 0.1667, 0.6667, 0.403], ["Ga", 0.3333, 1.0, 0.403], ["Ga", 0.1667, 0.1667, 0.403], ["Ga", 0.3333, 0.5, 0.403], ["Ga", 0.5, 0.8333, 0.403], ["Ga", 0.5, 0.3333, 0.403], ["Ga", 0.6667, 0.6667, 0.403], ["Ga", 0.8333, 1.0, 0.403], ["Ga", 0.6667, 0.1667, 0.403], ["Ga", 0.8333, 0.5, 0.403], ["Ga", 0.0, 0.8333, 0.403], ["Ga", 1.0, 0.3333, 0.403], ["N", 0.0, 0.5, 0.3903], ["N", 0.1667, 0.8333, 0.3903], ["N", 0.0, 0.0, 0.3903], ["N", 0.1667, 0.3333, 0.3903], ["N", 0.3333, 0.6667, 0.3903], ["N", 0.3333, 0.1667, 0.3903], ["N", 0.5, 0.5, 0.3903], ["N", 0.6667, 0.8333, 0.3903], ["N", 0.5, 0.0, 0.3903], ["N", 0.6667, 0.3333, 0.3903], ["N", 0.8333, 0.6667, 0.3903], ["N", 0.8333, 0.1667, 0.3903], ["Ga", 0.0, 0.5, 0.3514], ["Ga", 0.1667, 0.8333, 0.3514], ["Ga", 0.0, 0.0, 0.3514], ["Ga", 0.1667, 0.3333, 0.3514], ["Ga", 0.3333, 0.6667, 0.3514], ["Ga", 0.3333, 0.1667, 0.3514], ["Ga", 0.5, 0.5, 0.3514], ["Ga", 0.6667, 0.8333, 0.3514], ["Ga", 0.5, 0.0, 0.3514], ["Ga", 0.6667, 0.3333, 0.3514], ["Ga", 0.8333, 0.6667, 0.3514], ["Ga", 0.8333, 0.1667, 0.3514], ["N", 0.1667, 0.6667, 0.3386], ["N", 0.3333, 1.0, 0.3386], ["N", 0.1667, 0.1667, 0.3386], ["N", 0.3333, 0.5, 0.3386], ["N", 0.5, 0.8333, 0.3386], ["N", 0.5, 0.3333, 0.3386], ["N", 0.6667, 0.6667, 0.3386], ["N", 0.8333, 1.0, 0.3386], ["N", 0.6667, 0.1667, 0.3386], ["N", 0.8333, 0.5, 0.3386], ["N", 0.0, 0.8333, 0.3386], ["N", 1.0, 0.3333, 0.3386], ["H", 0.3333, 1.0, 0.3183], ["H", 0.1667, 0.1667, 0.3183], ["H", 0.3333, 0.5, 0.3183], ["H", 0.5, 0.8333, 0.3183], ["H", 0.6667, 0.6667, 0.3183], ["H", 0.6667, 0.1667, 0.3183], ["H", 0.8333, 0.5, 0.3183], ["H", 0.0, 0.8333, 0.3183], ["H", 1.0, 0.3333, 0.3183], ["Ga", 0.0155, 0.5093, 0.9993], ["Ga", 0.1675, 0.8413, 0.0009], ["Ga", 0.001, 0.9976, 0.0006], ["Ga", 0.167, 0.3283, 0.9987], ["Ga", 0.3163, 0.6593, 0.9995], ["Ga", 0.3405, 0.172, 0.9998], ["Ga", 0.5085, 0.5082, 0.9973], ["Ga", 0.6673, 0.8452, 0.001], ["Ga", 0.4882, 0.989, 0.9983], ["Ga", 0.6737, 0.3284, 0.9981], ["Ga", 0.836, 0.6651, 0.9989], ["Ga", 0.832, 0.1632, 0.0069], ["N", 0.1669, 0.6762, 0.015], ["N", 0.3348, 0.0052, 0.0137], ["N", 0.1693, 0.1663, 0.0121], ["N", 0.3322, 0.4983, 0.0106], ["N", 0.4896, 0.8243, 0.0122], ["N", 0.5095, 0.3399, 0.0115], ["N", 0.6724, 0.6757, 0.0118], ["N", 0.84, 0.0025, 0.0152], ["N", 0.661, 0.1567, 0.0128], ["N", 0.8402, 0.4981, 0.0113], ["N", 0.9975, 0.8323, 0.0134], ["N", 0.0019, 0.3339, 0.0119], ["Ga", 0.1672, 0.6687, 0.0526], ["Ga", 0.3335, 0.0008, 0.0517], ["Ga", 0.1673, 0.1664, 0.0512], ["Ga", 0.3342, 0.5003, 0.0506], ["Ga", 0.4977, 0.8321, 0.0512], ["Ga", 0.5015, 0.3346, 0.0506], ["Ga", 0.6677, 0.6678, 0.0508], ["Ga", 0.8344, 0.9986, 0.0532], ["Ga", 0.6633, 0.1653, 0.0519], ["Ga", 0.8343, 0.5001, 0.0507], ["Ga", 0.9994, 0.8327, 0.0516], ["Ga", 0.0021, 0.3353, 0.0519], ["N", 0.0, 0.5, 0.0644], ["N", 0.1667, 0.8333, 0.0644], ["N", 0.0, 0.0, 0.0644], ["N", 0.1667, 0.3333, 0.0644], ["N", 0.3333, 0.6667, 0.0644], ["N", 0.3333, 0.1667, 0.0644], ["N", 0.5, 0.5, 0.0644], ["N", 0.6667, 0.8333, 0.0644], ["N", 0.5, 0.0, 0.0644], ["N", 0.6667, 0.3333, 0.0644], ["N", 0.8333, 0.6667, 0.0644], ["N", 0.8333, 0.1667, 0.0644], ["Ga", 0.0, 0.5, 0.1033], ["Ga", 0.1667, 0.8333, 0.1033], ["Ga", 0.0, 0.0, 0.1033], ["Ga", 0.1667, 0.3333, 0.1033], ["Ga", 0.3333, 0.6667, 0.1033], ["Ga", 0.3333, 0.1667, 0.1033], ["Ga", 0.5, 0.5, 0.1033], ["Ga", 0.6667, 0.8333, 0.1033], ["Ga", 0.5, 0.0, 0.1033], ["Ga", 0.6667, 0.3333, 0.1033], ["Ga", 0.8333, 0.6667, 0.1033], ["Ga", 0.8333, 0.1667, 0.1033], ["N", 0.1667, 0.6667, 0.116], ["N", 0.3333, 1.0, 0.116], ["N", 0.1667, 0.1667, 0.116], ["N", 0.3333, 0.5, 0.116], ["N", 0.5, 0.8333, 0.116], ["N", 0.5, 0.3333, 0.116], ["N", 0.6667, 0.6667, 0.116], ["N", 0.8333, 1.0, 0.116], ["N", 0.6667, 0.1667, 0.116], ["N", 0.8333, 0.5, 0.116], ["N", 0.0, 0.8333, 0.116], ["N", 1.0, 0.3333, 0.116], ["Ga", 0.1667, 0.6667, 0.1549], ["Ga", 0.3333, 1.0, 0.1549], ["Ga", 0.1667, 0.1667, 0.1549], ["Ga", 0.3333, 0.5, 0.1549], ["Ga", 0.5, 0.8333, 0.1549], ["Ga", 0.5, 0.3333, 0.1549], ["Ga", 0.6667, 0.6667, 0.1549], ["Ga", 0.8333, 1.0, 0.1549], ["Ga", 0.6667, 0.1667, 0.1549], ["Ga", 0.8333, 0.5, 0.1549], ["Ga", 0.0, 0.8333, 0.1549], ["Ga", 1.0, 0.3333, 0.1549], ["N", 0.0, 0.5, 0.1677], ["N", 0.1667, 0.8333, 0.1677], ["N", 0.0, 0.0, 0.1677], ["N", 0.1667, 0.3333, 0.1677], ["N", 0.3333, 0.6667, 0.1677], ["N", 0.3333, 0.1667, 0.1677], ["N", 0.5, 0.5, 0.1677], ["N", 0.6667, 0.8333, 0.1677], ["N", 0.5, 0.0, 0.1677], ["N", 0.6667, 0.3333, 0.1677], ["N", 0.8333, 0.6667, 0.1677], ["N", 0.8333, 0.1667, 0.1677], ["Ga", 0.0, 0.5, 0.2066], ["Ga", 0.1667, 0.8333, 0.2066], ["Ga", 0.0, 0.0, 0.2066], ["Ga", 0.1667, 0.3333, 0.2066], ["Ga", 0.3333, 0.6667, 0.2066], ["Ga", 0.3333, 0.1667, 0.2066], ["Ga", 0.5, 0.5, 0.2066], ["Ga", 0.6667, 0.8333, 0.2066], ["Ga", 0.5, 0.0, 0.2066], ["Ga", 0.6667, 0.3333, 0.2066], ["Ga", 0.8333, 0.6667, 0.2066], ["Ga", 0.8333, 0.1667, 0.2066], ["N", 0.1667, 0.6667, 0.2193], ["N", 0.3333, 1.0, 0.2193], ["N", 0.1667, 0.1667, 0.2193], ["N", 0.3333, 0.5, 0.2193], ["N", 0.5, 0.8333, 0.2193], ["N", 0.5, 0.3333, 0.2193], ["N", 0.6667, 0.6667, 0.2193], ["N", 0.8333, 1.0, 0.2193], ["N", 0.6667, 0.1667, 0.2193], ["N", 0.8333, 0.5, 0.2193], ["N", 0.0, 0.8333, 0.2193], ["N", 1.0, 0.3333, 0.2193], ["H", 0.3333, 1.0, 0.2396], ["H", 0.1667, 0.1667, 0.2396], ["H", 0.3333, 0.5, 0.2396], ["H", 0.5, 0.8333, 0.2396], ["H", 0.6667, 0.6667, 0.2396], ["H", 0.6667, 0.1667, 0.2396], ["H", 0.8333, 0.5, 0.2396], ["H", 0.0, 0.8333, 0.2396], ["H", 1.0, 0.3333, 0.2396], ["N", 0.9666, 0.9882, 0.5964], ["O", 0.8495, 0.0105, 0.9195], ["Nb", 0.8106, 0.8313, 0.6112], ["O", 0.9653, 0.2811, 0.928], ["Pr", 0.7537, 0.7831, 0.9407], ["O", 0.355, 0.5455, 0.6831], ["N", 0.2736, 0.5505, 0.7375], ["Nb", 0.8958, 0.2798, 0.6771], ["O", 0.3647, 0.0953, 0.6816], ["O", 0.8752, 0.965, 0.7065], ["Pr", 0.0311, 0.7, 0.9336], ["O", 0.8675, 0.9216, 0.7643], ["O", 0.8039, 0.8627, 0.8216], ["O", 0.178, 0.3737, 0.5935], ["Nb", 0.0833, 0.9651, 0.8899], ["O", 0.2648, 0.7712, 0.6902], ["O", 0.4673, 0.9982, 0.7186], ["N", 0.9995, 0.1851, 0.67], ["O", 0.6818, 0.2562, 0.6903], ["Nb", 0.5671, 0.3281, 0.6731], ["Nb", 0.2572, 0.9503, 0.7042], ["O", 0.525, 0.708, 0.8652], ["N", 0.6895, 0.0292, 0.7484], ["N", 0.1494, 0.1311, 0.9128], ["Nb", 0.6463, 0.1481, 0.7262], ["O", 0.4876, 0.1385, 0.9207], ["Nb", 0.0917, 0.4117, 0.7304], ["O", 0.9317, 0.8034, 0.9078], ["O", 0.7063, 0.3268, 0.5955], ["Nb", 0.3724, 0.5468, 0.6161], ["O", 0.7792, 0.4221, 0.9076], ["O", 0.5778, 0.827, 0.9141], ["O", 0.391, 0.3144, 0.6536], ["N", 0.2338, 0.0708, 0.7321], ["Nb", 0.4212, 0.5168, 0.7182], ["O", 0.0595, 0.5212, 0.9132], ["Nb", 0.8832, 0.3462, 0.8972], ["O", 0.9857, 0.9932, 0.9638], ["O", 0.3322, 0.6705, 0.5936], ["Pr", 0.7323, 0.9455, 0.8687], ["N", 0.5299, 0.1957, 0.6389], ["O", 0.5468, 0.7085, 0.7171], ["N", 0.0531, 0.445, 0.6907], ["Nb", 0.2192, 0.9488, 0.7681], ["O", 0.5418, 0.5318, 0.962], ["Nb", 0.3347, 0.0187, 0.9429], ["O", 0.1556, 0.1156, 0.6505], ["O", 0.809, 0.1546, 0.5949], ["Pr", 0.0562, 0.0114, 0.8232], ["O", 0.6055, 0.5881, 0.909], ["Pr", 0.6574, 0.0713, 0.9379], ["O", 0.0832, 0.8971, 0.687], ["Nb", 0.1476, 0.4588, 0.9386], ["O", 0.5125, 0.0138, 0.5948], ["O", 0.5626, 0.7587, 0.7814], ["O", 0.4576, 0.4874, 0.5925], ["Pr", 0.0105, 0.2027, 0.6188], ["O", 0.3541, 0.1785, 0.9629], ["O", 0.2562, 0.9229, 0.6276], ["Nb", 0.0203, 0.126, 0.9363], ["O", 0.5154, 0.4206, 0.6994], ["O", 0.6991, 0.9292, 0.9681], ["Nb", 0.8671, 0.0516, 0.7392], ["O", 0.8486, 0.6598, 0.9624], ["O", 0.9523, 0.377, 0.862], ["O", 0.4023, 0.3927, 0.7488], ["N", 0.8343, 0.8712, 0.6517], ["O", 0.9816, 0.4677, 0.7468], ["Nb", 0.336, 0.1233, 0.6328], ["O", 0.868, 0.3616, 0.8041], ["Nb", 0.9075, 0.2667, 0.8295], ["O", 0.037, 0.2179, 0.8207], ["O", 0.7112, 0.4769, 0.6584], ["O", 0.3112, 0.529, 0.9178], ["O", 0.3748, 0.9523, 0.7801], ["O", 0.6441, 0.2755, 0.7486], ["O", 0.2219, 0.1323, 0.7825], ["O", 0.1406, 0.3026, 0.9614], ["Nb", 0.231, 0.2211, 0.7494], ["O", 0.7513, 0.1583, 0.8935], ["Nb", 0.4869, 0.6509, 0.8993], ["O", 0.3565, 0.7159, 0.6424], ["Nb", 0.2181, 0.742, 0.6171], ["N", 0.2144, 0.4274, 0.6427], ["O", 0.8416, 0.1914, 0.7124], ["Nb", 0.231, 0.3196, 0.6691], ["N", 0.0893, 0.6222, 0.6435], ["Pr", 0.4311, 0.8127, 0.7507], ["O", 0.3229, 0.1646, 0.5978], ["O", 0.1643, 0.8657, 0.9652], ["Nb", 0.2073, 0.6114, 0.6702], ["Nb", 0.9785, 0.9847, 0.6741], ["O", 0.2087, 0.9066, 0.9134], ["O", 0.7507, 0.1041, 0.8373], ["Nb", 0.7338, 0.7829, 0.7884], ["Pr", 0.8545, 0.5177, 0.6212], ["O", 0.2074, 0.8281, 0.7389], ["O", 0.9565, 0.9964, 0.8678], ["N", 0.8115, 0.6752, 0.597], ["N", 0.0803, 0.6709, 0.5892], ["O", 0.7369, 0.6201, 0.7836], ["O", 0.0743, 0.854, 0.7915], ["N", 0.1505, 0.5647, 0.9679], ["O", 0.661, 0.8322, 0.5935], ["N", 0.444, 0.9601, 0.9618], ["Pr", 0.5794, 0.7938, 0.6672], ["Pr", 0.807, 0.462, 0.7724], ["O", 0.5342, 0.6304, 0.6367], ["O", 0.6517, 0.0142, 0.6447], ["O", 0.8492, 0.2971, 0.6413], ["O", 0.6927, 0.2975, 0.9629], ["Pr", 0.5762, 0.3758, 0.9355], ["Nb", 0.6506, 0.1322, 0.6183], ["O", 0.1731, 0.9736, 0.8587], ["O", 0.2254, 0.3195, 0.7087], ["N", 0.0469, 0.2222, 0.7486]]}, "definitions": "The barrier for holes is the channel's valence edge less the insulator's, and that for electrons is the insulator's conduction edge less the channel's. By our own rule, the glass's valence edge passes over one filled level for every 20 anions, which in oxides usually puts it 0.2 to 0.7 eV under the highest, and with nitrogen can put it further. Its conduction edge passes over up to as many empty levels that are spread over fewer than ten atoms.", "run_times": ["r²SCAN and HSE06 on the channel's crystal in our DFT code (4 atoms): 11 s on 16 vCPUs (Intel Xeon).", "melt, quench and vibrations of the glass with PET-MAD, 6 runs (99 atoms): 1,165 to 1,308 s each on 4 vCPUs (Intel Xeon).", "r²SCAN relaxation of the glass in our DFT code, 6 runs (99 atoms): 450 to 1,407 s each on 16 vCPUs (Intel Xeon).", "levels of the glass in our DFT code, once with HSE06 and twice with dielectric-dependent PBE0, 6 runs (99 atoms): 396 to 777 s each on 16 vCPUs (Intel Xeon).", "melt and quench of the insulator on the channel with PET-MAD, 10 runs (284 atoms): 642 to 2,291 s each on 16 vCPUs (AMD EPYC, Intel Xeon).", "r²SCAN relaxation of the stack in our DFT code, 10 runs (374 atoms): 693 to 1,370 s each on 16 vCPUs (Intel Xeon)."]}